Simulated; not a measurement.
{"formula": "Al2AsSe4", "space_group": "P4/nnc", "property": "band gap under pressure", "method": {"name": "r²SCAN+rVV10, from cells of slightly less and more volume with the shape and atoms relaxed, at 0 K", "program": "dft", "known_error": "In our tests of r²SCAN on nine mostly stiff crystals without moments, the gap's dE/d ln V was on average 1.0 eV from the measured one and its dE/dP 7 meV per GPa, though a soft crystal's error per GPa can be many times that."}, "notes": ["The remaining notes are on the crystal's structure and ground state.", "The gap in r²SCAN+rVV10 is typically 20 to 30% too narrow, by our tests."], "caution": "Some of these results are doubtful; see the notes after them.", "structure": {"origin_choice": 2, "cell": {"a": 7.473, "c": 12.49}, "sites": [["Al", "4c", 0.25, 0.75, 0.75], ["Al", "4d", 0.25, 0.75, 0], ["As", "4e", 0.25, 0.25, 0.1425], ["Se", "16k", 0.0749, 0.5792, 0.6262]], "relaxed_in": "r²SCAN+rVV10", "starting_structure": "a guess, made by putting other elements into another crystal's structure, and relaxing or resizing it with learned potentials"}, "values": {"gap_slope_with_pressure_meV_per_GPa": 5.2, "gap_slope_with_log_volume_eV": -0.15, "least_direct_gap_slope_with_log_volume_eV": -1.91, "hydrostatic_bulk_modulus_GPa": 28.7}, "ground_state": {"method": "r²SCAN+rVV10", "program": "dft", "energy_above_hull_meV_per_atom": 40, "band_gap_eV": 2.0, "magnetic_order": "none"}, "notes_on_the_results": {"notes": ["With 2% less and more volume (steps of 0.02 in ln V), and the shape and atoms relaxed, the pressure changes by +0.60 and −0.54 GPa, which is a bulk modulus of 28.7 GPa. Each 1% of volume changes a by 0.43% and c by 0.14%.", "The r²SCAN+rVV10 gap changes by 0 meV when squeezed and by −6 meV when stretched, so dE/d ln V is −0.15 eV and dE/dP is 5.2 meV per GPa. The two sides differ, so that slope is rough.", "The least direct gap changes by +39 meV when squeezed and by −37 meV when stretched, so its dE/d ln V is −1.91 eV and its dE/dP is 66.6 meV per GPa.", "A slope of under 1 eV in the volume is within the method's error, so even its sign is unsure."]}, "run_times": {"this_property": ["r²SCAN+rVV10 relaxation in a fixed cell, 5 runs (28 atoms, 75 k-points): from 9 s (1 step) to 2.3 min (4 steps) on 16 vCPUs, summing to 6.1 min.", "r²SCAN+rVV10 single point with band energies, 3 runs (28 atoms, 18 k-points, bands at 24 k-points): 10 to 23 s each on 16 vCPUs, summing to 43 s.", "Together these used 1.8 vCPU-hours."]}}